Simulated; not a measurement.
{"step": "N2H4* + O* → NH2NH* + OH*", "covered_by": "O*, 6 in the cell, or 5.9 a nm²", "face": "Ru(0001)", "about": "Part of a network of reactions for the thermal atomic layer deposition of Ru on itself. The slab was cut from the crystal at rev-vdW-DF2's lattice (a = 2.711, c = 4.276 Å), and is 6.4 Å thick, with its lowest 50% of atoms held. In rev-vdW-DF2's tests of this slab with Cl, CO and an adatom, a finer k-mesh than the energies' moved an energy of adsorption by up to 0.01 eV (0.5%), a wider cell (where the site was the same) by 0.01 eV (0.6%), and more held layers by 0.07 eV (3.3%), where the percentages are of those energies' mean size.", "method": "Plane-wave PAW DFT in our DFT code. rev-vdW-DF2 made the structures and vibrations, from starts that learned potentials proposed, and r²SCAN+rVV10, optB88-vdW and RPBE are single points on those structures. optB88-vdW is close kin to rev-vdW-DF2, so their agreement shows little. RPBE has no dispersion, so it binds large fragments too weakly, to the slab and to each other. A star marks what is adsorbed. Energies are electronic, with no zero-point energy unless they say so. PET-MAD ran with D3 dispersion. The slab is Ru64, with its lowest 32 atoms held, in a cell of 1.02 nm² by 22.5 Å, with a dipole correction. Its k-mesh is 2×2 shifted for structures and 3×3 shifted for energies, which are extrapolated from a Gaussian smearing of 0.2 eV. Each energy had a search for lower electronic states. rev-vdW-DF2's also tested for a magnet, and the other methods have spin only where it found one. In a bond or a structure the slab's atoms are marked (s) and the layer's (l), and z is from the slab's highest atom under the layer alone. Atoms count as bonded within 1.22 times the sum of their covalent radii plus 0.1 Å, and hollows of different stacking aren't told apart. Wavenumbers are with the slab held still, so by the reduced mass the stretch of a bond to one of its atoms is too low, by up to about half where that atom is much the lighter. The layer is held still too, so the stretch of a heavy atom's bond to one of its light atoms can be several times too low. The layer's copies are spectators, and whatever the equation names is added to them. Every structure has that same count, which stay whole on the slab but are arranged anew, and its energy is taken against the layer alone, as its own search arranged it, which needn't be the lowest way. What is added can squeeze the spectators into the rest of a small cell, which can cost more than on a wide face at this coverage. Only a metal atom that is added, bare or in a complex, may bond to spectators, and not if one of its ligands is their like. Any other bond to one counts as another species, and so as another step. Whether such a layer would form, or last at a process's temperature, isn't tested here. Each reactant and product is at its lowest found, in a cell of its own with the whole layer.", "the_layer_alone_in_rev-vdW-DF2": {"copies_by_their_bonds": {"O to 3 Ru": 6}}, "search": "The learned potential PET-MAD began 18 scans and 40 guesses with the bonds half made, tried tops in 64 further arrangements of the spectators, and refined the lowest. DFT tried 3 of its lowest paths, and a lower one may exist. Moves between sites, of the spectators too, are taken to be faster than the step.", "known_errors": ["Against 15 barriers of small molecules on Ru, Rh, Ir and NiAl, derived from measurements (three are those of functionals that match molecular beams, one of them RPBE), the mean absolute error was 0.41 eV (46% of the mean size) in rev-vdW-DF2, 0.50 (55%) in r²SCAN+rVV10, 0.35 (39%) in optB88-vdW and 0.16 (18%) in RPBE. On average rev-vdW-DF2 put the 7 from the gas 0.56 eV (77%) too low, the 5 splittings on the surface 0.29 eV (31%) too low and the 3 recombinations 0.28 eV (22%) too high. In rev-vdW-DF2, 29 differences between them of over 0.2 eV (0.87 on average) were 58% off, and 86% had the right sign. So rev-vdW-DF2 missed our pass mark (0.2 eV and 25%, with differences under 50% off and 85% right in sign). RPBE met it. Trends between faces are barely tested. No measured case had a halogen, a precursor or a large ligand, or was on Mo or a silicide.", "That check is of clean faces. Among spectators only two values were checked, water's binding among O on Ru and CO's barrier to burning among O on Rh (with 0.44 of a layer, against the measured 0.5), and the mean absolute error was 0.18 eV (20% of the mean size) in rev-vdW-DF2, 0.33 (37%) in r²SCAN+rVV10, 0.18 (21%) in optB88-vdW and 0.27 (30%) in RPBE. These are too few for a pass.", "A lower arrangement may exist. A fragment that is no step's reactant has seldom had such a start.", "Of 161 random states and tops on covered faces, a search twice as long from another seed found one lower by over 0.1 eV for 29 (18%), by 1.12 eV at most, and only a higher one for 25. It found one for 1 of the 2 that had none.", "In 14 random cases with no spin in the narrower cells, VASP's r²SCAN+rVV10 gave the saddles' heights over their two ends within 0.008 eV of this program's on average (1.0% of their mean size), and 0.04 eV at worst."], "outcome": "The top is a saddle that was converged on DFT's forces, with a negative curvature along its mode. DFT relaxations from its two sides gave the structures before and after it. Those could stop at 0.05 eV/Å, so either may be a shelf and no true minimum.", "top_above_the_reactants_eV": {"covered": {"rev-vdW-DF2": 0.4, "r²SCAN+rVV10": 0.39, "optB88-vdW": 0.41, "RPBE": 0.41, "range": "0.02 eV, 5% of their mean size (0.02 eV without RPBE)"}, "clean": {"rev-vdW-DF2": 0.58, "r²SCAN+rVV10": 0.66, "optB88-vdW": 0.59, "RPBE": 0.56}}, "top_above_the_products_eV": {"covered": {"rev-vdW-DF2": 0.5, "r²SCAN+rVV10": 0.55, "optB88-vdW": 0.48, "RPBE": 0.41, "range": "0.14 eV, 29% of their mean size (0.07 eV without RPBE)"}, "clean": {"rev-vdW-DF2": 0.59, "r²SCAN+rVV10": 0.66, "optB88-vdW": 0.57, "RPBE": 0.5}}, "reaction_energy_eV": {"covered": {"rev-vdW-DF2": -0.1, "r²SCAN+rVV10": -0.16, "optB88-vdW": -0.08, "RPBE": 0.0, "range": "0.16 eV, of values near zero (0.08 eV without RPBE)", "signs": "too near zero to tell"}, "clean": {"rev-vdW-DF2": -0.01, "r²SCAN+rVV10": 0.0, "optB88-vdW": 0.01, "RPBE": 0.06}}, "rise_of_the_top_from_the_clean_face_eV": {"rev-vdW-DF2": 0.37, "r²SCAN+rVV10": 0.39, "optB88-vdW": 0.37, "RPBE": 0.43, "range": "0.06 eV, 15% of their mean size (0.02 eV without RPBE)", "signs": "agree"}, "rates": {"about": "By transition-state theory, at kT/h over the highest in free energy of the top and the two sides, with no tunnelling, diffusion or count of equivalent paths. Where two fragments meet, a constant is per site, and is to be multiplied by both coverages. The adsorbate's atoms vibrate harmonically on a rigid slab, with imaginary modes and those under 50 cm⁻¹ raised to that, which understates the entropy of what is loosely bound. They leave out the layer's own vibrations and the entropy of its arrangements.", "°C": [200, 300, 400], "forward": {"rev-vdW-DF2_zero_point_change_to_the_top_eV": -0.15, "rev-vdW-DF2_prefactor_over_the_top_at_300_°C_per_s": "3.7e+12", "log10_rate_constant_per_s": {"rev-vdW-DF2": [9.8, 10.3, 10.7], "r²SCAN+rVV10": [10.0, 10.5, 10.8], "optB88-vdW": [9.8, 10.3, 10.7], "RPBE": [9.8, 10.3, 10.7], "range": [0.2, 0.2, 0.1], "range_without_RPBE": [0.2, 0.2, 0.1]}}, "backward": {"rev-vdW-DF2_zero_point_change_to_the_top_eV": -0.09, "rev-vdW-DF2_prefactor_over_the_top_at_300_°C_per_s": "5.0e+12", "log10_rate_constant_per_s": {"rev-vdW-DF2": [8.3, 9.1, 9.6], "r²SCAN+rVV10": [7.8, 8.7, 9.3], "optB88-vdW": [8.5, 9.2, 9.8], "RPBE": [9.3, 9.9, 10.3], "range": [1.5, 1.2, 1.0], "range_without_RPBE": [0.7, 0.5, 0.5]}}}, "in_rev-vdW-DF2": {"apart": {"N2H4*": "N to 1 Ru (×2)", "O*": "O to 3 Ru", "NH2NH*": "N to 2 Ru; N to 1 Ru", "OH*": "O to 3 Ru"}, "along_the_path": {"before": {"eV_against_the_top_on_the_structures_mesh": -0.46, "parting_N1–H2_Å": 1.03, "forming_H2–O7_Å": 2.2, "bonded": "N to 1 Ru (×2); O to 3 Ru"}, "top": {"eV_against_the_top_on_the_structures_mesh": 0.0, "parting_N1–H2_Å": 1.36, "forming_H2–O7_Å": 1.17, "bonded": "N to 1 Ru (×2); O to 2 Ru"}, "after": {"eV_against_the_top_on_the_structures_mesh": -0.05, "parting_N1–H2_Å": 1.69, "forming_H2–O7_Å": 1.03, "bonded": "N to 1 Ru (×2); O to 2 Ru"}}, "at_the_top": {"bonds_to_the_slab_Å": {"N1–Ru(s)": [2.12], "N4–Ru(s)": [2.2], "O7–Ru(s)": [2.06, 2.09]}, "own_bonds_Å": {"N1–H3": 1.03, "N1–N4": 1.46, "N4–H5": 1.03, "N4–H6": 1.03, "H2–O7": 1.17}, "bader_charge_e": -0.64, "bader_charges_e": {"N1": -0.71, "H2": 0.55, "H3": 0.38, "N4": -0.69, "H5": 0.4, "H6": 0.4, "O7": -0.97}, "work_function_eV": {"the_layer_alone": 5.8, "with_it": 4.92}, "wavenumbers_cm-1": "913i 154 196 225 301 377 477 510 588 619 727 890 1091 1173 1314 1369 1438 1558 3284 3343 3369", "to_the_nearest_spectators_Å": ["H6–O(l) 2.62", "O7–O(l) 3.03", "N1–O(l) 3.43"], "structure_Å": "N1 0.00 0.00 1.92; H2 -1.02 0.91 1.94; H3 0.77 0.11 2.59; N4 -0.52 -1.36 1.99; H5 -1.38 -1.39 2.57; H6 0.18 -2.00 2.40; O7 -1.88 1.58 1.51; Ru(s) 0.49 0.30 -0.12; Ru(s) -0.85 -1.93 -0.11; Ru(s) -2.22 0.43 -0.16; Ru(s) -0.94 2.66 -0.01; O(l) 1.81 -3.61 1.13; O(l) 0.52 3.39 1.17; O(l) 3.15 -1.19 1.25"}}, "run_times": ["a search for a fragment's layers with the learned potential PET-MAD (82 atoms): 707 s on 16 vCPUs (AMD EPYC).", "anneals by molecular dynamics, and relaxations with a learned potential, and not DFT (70 atoms): 83 s on one shared H100.", "relaxations with a learned potential, and not DFT (70 atoms): 1 s on one shared H100.", "rev-vdW-DF2 relaxation of a slab in our DFT code, 4 runs (70 atoms): 28 to 40 s each on 16 vCPUs (AMD EPYC).", "rev-vdW-DF2 single point on a slab in our DFT code, with a search for lower electronic states, 3 runs (70 to 77 atoms): 16 to 232 s each on 16 vCPUs (AMD EPYC).", "a search for a fragment's poses with the learned potential PET-MAD (70 atoms): 143 s on 16 vCPUs (AMD EPYC).", "a search for a step's saddles with the learned potential PET-MAD, 2 runs (71 to 77 atoms): 971 to 1,038 s each on 16 vCPUs (AMD EPYC, Intel Xeon).", "a search for a fragment's poses among spectators with the learned potential PET-MAD (76 atoms): 240 s on 16 vCPUs (Intel Xeon).", "rev-vdW-DF2 search for a saddle and its ends in our DFT code, with the learned potential PET-MAD choosing the steps (77 atoms): 573 s on 16 vCPUs (AMD EPYC).", "r²SCAN+rVV10 single point on a slab in our DFT code, with a search for lower electronic states, 2 runs (70 to 77 atoms): 106 to 299 s each on 16 vCPUs (AMD EPYC, Intel Xeon).", "optB88-vdW single point on a slab in our DFT code, with a search for lower electronic states, 2 runs (70 to 77 atoms): 38 to 55 s each on 16 vCPUs (AMD EPYC).", "RPBE single point on a slab in our DFT code, with a search for lower electronic states, 2 runs (70 to 77 atoms): 28 to 73 s each on 16 vCPUs (AMD EPYC, Intel Xeon).", "rev-vdW-DF2 force constants of an adsorbate by finite differences in our DFT code, 2 runs (77 atoms): 422 to 705 s each on 16 vCPUs (Intel Xeon)."]}